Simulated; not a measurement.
{"formula": "KZnSbSe3", "space_group": "P2_1/m", "property": "electric field gradients and quadrupole couplings", "method": {"name": "r²SCAN+rVV10", "program": "dft", "known_error": "In our tests on 74 crystals, 83 quadrupole couplings of various elements lay typically 10% from the measured ones, and within 25% four times in five, though small ones can be far off."}, "notes": ["The gradients are for atoms at rest. Vzz is the tensor's principal value of largest size. A coupling is the size of eQVzz/h, for the isotope's tabulated quadrupole moment Q (Stone, IAEA, INDC(NDS)-0833, 2021). A site's number counts its element's sites in the structure's order.", "Spin–orbit coupling is left out, which can move the gradients at and beside Sb. In our tests it moved some heavy elements' by next to nothing, and Bi's in Bi₂Se₃ by over half.", "The remaining notes are on the crystal's structure and ground state.", "The gap in r²SCAN+rVV10 is typically 20 to 30% too narrow, by our tests."], "values": {"sites": {"K": {"Vzz_1e21_V_per_m2": -0.51, "asymmetry": 0.08, "isotope": "39K", "quadrupole_coupling_size_MHz": 0.748, "highest_NQR_line_MHz": 0.374}, "Zn": {"Vzz_1e21_V_per_m2": 0.88, "asymmetry": 0.67, "isotope": "67Zn", "quadrupole_coupling_size_MHz": 2.59, "highest_NQR_line_MHz": 0.724}, "Sb": {"Vzz_1e21_V_per_m2": -13.6, "asymmetry": 0.11, "Vzz_axis": "towards a neighbouring Se", "isotope": "121Sb", "quadrupole_coupling_size_MHz": 179, "highest_NQR_line_MHz": 53.5}, "Se1": {"Vzz_1e21_V_per_m2": -5.75, "asymmetry": 0.55}, "Se2": {"Vzz_1e21_V_per_m2": 18.2, "asymmetry": 0.23}, "Se3": {"Vzz_1e21_V_per_m2": -6.87, "asymmetry": 0.77}}}, "structure": {"cell": {"a": 9.195, "b": 4.083, "c": 9.534, "beta": 102.94}, "sites": [["K", "2e", 0.1755, 0.25, 0.2266], ["Zn", "2e", 0.0878, 0.25, 0.6035], ["Sb", "2e", 0.6572, 0.25, 0.1356], ["Se", "2e", 0.1295, 0.25, 0.8675], ["Se", "2e", 0.5722, 0.25, 0.8559], ["Se", "2e", 0.8117, 0.25, 0.4909]], "relaxed_in": "r²SCAN+rVV10", "starting_structure": "a calculated one from the Alexandria database"}, "ground_state": {"method": "r²SCAN+rVV10", "program": "dft", "energy_above_hull_meV_per_atom": 34, "magnetic_order": "none"}, "notes_on_the_results": {"notes": ["By Löwdin's projections, Sb's p orbital along the axis of Vzz holds 0.85 electrons, and the two across it 0.79 each on average. These counts move charge from anions to cations, so they compare only between sites with like neighbours, and to about 0.03 electron. In our tests an imbalance of under 0.2 electron followed the gradient poorly."]}, "run_times": {"this_property": ["r²SCAN+rVV10 single point with electric field gradients (12 atoms, 120 k-points): 15 s on 16 vCPUs (Intel Xeon).", "r²SCAN+rVV10 single point (12 atoms, 120 k-points): 17 s on 16 vCPUs (Intel Xeon).", "Together these used 8.5 vCPU-minutes."]}}